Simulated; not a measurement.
{"formula": "EuO", "space_group": "Fm-3m", "property": "the electronic and static permittivities, Born charges and optical vibrations at Γ", "method": {"name": "the dielectric response, starting from the crystal as relaxed in HSE06", "program": "our DFT code", "run_in": "HSE06", "as_run": ["Our DFT code calculated the response to a field and the vibrations at Γ by perturbation theory in HSE06, for the relaxed crystal, in its magnetic order."], "by_quantity": ["birefringence: HSE06, of the electrons alone, at long wavelengths; in size", "refractive index: HSE06, of the electrons alone, at long wavelengths"], "in_general": "Perturbation theory gives the electronic permittivity and, except in most magnets, the Born charges. Where it can't take the ground state's functional, another stands in. Harmonic vibrations give the ions' part. Against measurements, r²SCAN's electronic permittivity was typically 5% off (HSE06's 2%), at worst 31% high or 66% low, and the top frequency 3%. Across 120 crystals, r²SCAN's static permittivity was typically 4% off below 20, and 21% above. Our DFT code gives the electrons' response and force constants. A repeat uses VASP. Our own scripts take slopes where runs give only forces or Berry phases, impose symmetry and sum rules, find the modes, and apply Gonze and Lee's formulas.", "caveats": ["In our test on EuS, HSE06's electronic permittivity was about two fifths above the measured one."]}, "notes": ["In our test on EuS, HSE06's electronic permittivity was about two fifths above the measured one."], "structure": {"cell": {"a": 5.123}, "sites": [["Eu", "4a", 0, 0, 0], ["O", "4b", 0.5, 0.5, 0.5]], "relaxed_in": "HSE06", "starting_structure": "a measured one from the Crystallography Open Database"}, "values": {"electronic_permittivity": 8.76, "static_permittivity": 47.7, "refractive_index": 2.96, "birefringence": 0, "lowest_optical_vibration_at_Γ_in_cm⁻¹": 153, "highest_vibration_at_Γ_without_the_longitudinal_shift_in_cm⁻¹": 153, "highest_vibration_at_Γ_with_the_longitudinal_shift_in_cm⁻¹": 356}, "notes_on_the_results": {"notes": ["Our DFT code calculated the response to a field and the vibrations at Γ by perturbation theory in HSE06, for the relaxed crystal, in its magnetic order.", "Electronic permittivity ε∞, with the ions held: 8.76. Well below the gap and above the vibrations, the mean gives a refractive index of 2.960.", "Born charges in e, as means over directions: Eu +2.99, O −2.99.", "Static permittivity, with the ions free and the cell held: 47.7. The ions' part comes from the vibration at 153 cm⁻¹, whose kinetic energy is 90% O.", "Optical vibrations at Γ, without the longitudinal shift, in cm⁻¹: 153* (×3). Those marked * are infrared-active. With the field that a long polar wave brings, the highest frequency in any direction is 356 cm⁻¹."]}, "run_times": {"this_calculation": ["Our DFT code, HSE06 DFPT Γ-point phonons with their ground state (2 atoms, 10×10×10 k-mesh, spin-polarised): 87 s on 32 vCPUs (Intel Xeon).", "Our DFT code, HSE06 single point (2 atoms, 6×6×6 k-mesh, spin-polarised): 26 s on 16 vCPUs (Intel Xeon).", "Our DFT code, HSE06 DFPT permittivity and Born charges with their ground state (2 atoms, 6×6×6 k-mesh, 8×8×8 non-uniform k-mesh for the field's response in a reduced basis, 5×5×5 k-mesh for the exact exchange in that response, spin-polarised): 1.7 min on 16 vCPUs (AMD EPYC).", "Together these used 80 vCPU-minutes."]}}